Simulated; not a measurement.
{"what": "The least recoil energy that knocks PH off a surface, as in sputtering and in the ion step of plasma atomic layer etching", "surface": "InP(100)-(2×2), ending in P dimers with one H each", "kick": "It's given to the group PH, led by its P, along the outward normal.", "series": "Other records change the material, its ending, the modifier, its coverage, the kicked atoms or the angle.", "method": "Born–Oppenheimer molecular dynamics in plane-wave PAW DFT, with r²SCAN in VASP, a cutoff of 400 eV and no dipole correction. It has a shifted 2×2 mesh, Gaussian smearing of 0.08 eV, whose free energy it follows, and the PAW files H, In_d and P.", "search": "The kicked atoms are given one common velocity, and the rest start still, at 0 K. Velocity Verlet moves them on VASP's forces, with no thermostat and a time step that keeps each move under about 0.1 Å. As bonds stretch, the electrons are solved again from spin-polarised starts, and a lower state is taken. A trial near the threshold then goes back to about where that state became the lower. The energy that it still gains is added to the outward motion of the kicked atoms and their ligands. A trial ends once the leading atom has turned back, or has come clear, with whatever it carries, by 2.5 Å more than the covalent radii's sum and at least 4 Å, or by 0.8 Å less once it's over the whole slab and pulled by under 0.2 eV/Å. One that does neither in 1.6 ps or 700 steps, or that nears the slab's next image, counts as not leaving. One that is clear counts as leaving if it has energy to spare. That is its kinetic energy along the normal, less the binding that remains and the numerical drift of the total energy, of which a hot molecule, or one with atoms that weren't kicked, is charged only its rise's share. The binding comes from the slab and the fragment calculated apart, each neutral and as it stands. Kicks are tried until one that takes it off and one that doesn't lie within 6%. That assumes that a stronger kick never does less, which can fail where the atom runs into others or can take them with it. Where that seemed likely, a weaker kick was tried too.", "limits": "This is one site and one direction, and counts only the first flight. What leaves is taken to be neutral, and the electrons stay in their lowest state that was found. Their total spin is free to change, which a real flight may be too quick for, and would then cost more. There are no vibrations, which would spread the threshold, and no spin–orbit coupling, which would lower it for a heavy open-shell atom. It isn't the ion energy at which sputtering begins, since an ion passes on only part of its energy, and that has to be turned outwards.", "check_against_measurements": "Three thresholds in r²SCAN were checked against electron-beam damage. A threshold's largest part is the energy to free an atom, which was checked by 24 elements' cohesive energies, without zero-point or spin–orbit terms. In r²SCAN those are a mean of 0.36 eV (6%) off, and the differences between elements 0.51 eV (25%), of which 94% have the right sign. The three thresholds meet the marks that were set beforehand, and those differences miss theirs, of 20%. Neither check has a surface of this sort, so it's unchecked.", "slab": "In₃₂H₈P₄₀, over 139 Å². The slab was cut from the bulk crystal, with 9 atomic layers and a back of P dimers with one H each, which fills its bands. The lowest 4 layers and their H are held. Its lattice is r²SCAN+rVV10's, from our DFT code. Its free atoms were relaxed in r²SCAN in VASP, to a largest force of 0.03 eV/Å.", "threshold_in_r²SCAN": {"eV": 6.63, "between_eV": [6.516, 6.747], "found": "as the middle of those two kicks, to within 1.7%", "the_P_leaves_just_above_it_as": "PH", "ratio_to_the_frozen_removal_energy": 1.35}, "the_kicked_atoms": {"about": "In r²SCAN, before the kick. Bonds are judged by distance, up to 1.25 times the covalent radii's sum, but none is counted between a compound's cations, and only one for an H on a non-metal. Bader's charges scatter by about 0.1 e between like atoms.", "kicked_mass_Da": 32.0, "depth_of_the_P_under_the_highest_atom_Å": 1.33, "bonds_to_the_rest_Å": {"P–In": [2.64, 2.64], "P–P": [2.23]}, "bonds_within_the_group_Å": {"P–H": [1.41]}, "Bader_charges_e": {"the_kicked_P": 0.05, "the_whole_group": -0.37, "mean_of_the_atoms_that_hold_it": {"In": 0.89, "P": -0.49}}, "the_slab's_gap_on_these_k_points_eV": 1.34}, "frozen_removal_energy": {"about": "The energy to take the kicked atoms far away with every atom frozen, theirs and the slab's, as single points on the r²SCAN structure. The slab and the free atoms are each neutral, and each the lowest that a few starting spins led to. The other methods start from r²SCAN's electronic states, and only rVV10 has long-range dispersion. Nothing relaxes, so it's more than a desorption energy.", "eV": {"r²SCAN": 4.92, "r²SCAN+rVV10": 5.09, "PBEsol": 5.21, "RPBE": 4.26, "HSE06": 5.01}, "the_methods": "agree that it costs energy", "spread_eV": 0.95, "spread_%_of_r²SCAN's": 19.2, "moments_in_r²SCAN_μB": {"free PH": 2, "the slab that is left": 0.0}}, "trials_in_r²SCAN": [{"kick_eV": 6.333, "outcome": "the P turned back", "after_fs": 176, "steps_calculated": 103, "highest_rise_of_the_group's_centre_Å": 3.16, "gained_by_changes_of_spin_state_eV": 0.07, "drift_of_the_total_energy_%_of_the_kick": -0.6}, {"kick_eV": 6.516, "outcome": "the P turned back", "after_fs": 140, "steps_calculated": 88, "highest_rise_of_the_group's_centre_Å": 3.49, "gained_by_changes_of_spin_state_eV": 0.06, "drift_of_the_total_energy_%_of_the_kick": -0.8}, {"kick_eV": 6.747, "outcome": "PH leaves", "after_fs": 153, "steps_calculated": 97, "highest_rise_of_the_group's_centre_Å": 4.6, "kinetic_energy_along_the_normal_eV": 0.6, "binding_that_remains_eV": 0.04, "spare_eV": 0.61, "gained_by_changes_of_spin_state_eV": 0.06, "drift_of_the_total_energy_%_of_the_kick": -0.6}, {"kick_eV": 7.189, "outcome": "PH leaves", "after_fs": 113, "steps_calculated": 72, "highest_rise_of_the_group's_centre_Å": 4.3, "kinetic_energy_along_the_normal_eV": 1.22, "binding_that_remains_eV": 0.04, "spare_eV": 1.3, "gained_by_changes_of_spin_state_eV": 0.04, "drift_of_the_total_energy_%_of_the_kick": -1.5}], "the_slowest_flight_that_left": {"about": "In r²SCAN, after the kick of 6.747 eV. The rise, the kinetic energy and the pull are along the normal, for the centre of mass of the kicked atoms with any ligands that hung on them, less any that have broken away. Their moment is that within the PAW spheres, which hold only part of it.", "columns": ["fs", "rise_Å", "kinetic_energy_eV", "the_cell's_potential_energy_eV", "pull_back_eV_per_Å", "moment_μB"], "rows": [[8.24, 0.52, 6.11, 0.63, 2.32, 0.0], [16.95, 1.01, 4.65, 1.93, 3.3, 0.0], [27.17, 1.5, 3.11, 3.22, 2.74, 0.0], [41.41, 2.06, 2.08, 4.32, 1.19, 0.4], [55.38, 2.52, 1.55, 4.59, 1.17, 0.57], [73.1, 3.0, 1.01, 4.97, 0.88, 0.66], [96.63, 3.53, 0.67, 5.07, 0.48, 0.72], [122.43, 4.02, 0.59, 5.05, -0.06, 0.79], [148.83, 4.52, 0.6, 5.31, 0.01, 0.8]], "hardest_pull_eV_per_Å": 3.32, "at_a_rise_of_Å": 1.13, "as_PH_comes_clear": {"angle_from_the_normal_deg": 42, "kinetic_energy_of_its_sideways_motion_eV": 0.48, "kinetic_energy_of_its_rotation_and_vibration_eV": 0.02, "kinetic_energy_of_the_slab_eV": 0.33, "largest_move_of_an_atom_of_the_slab_Å": 0.66}}, "tests_of_the_method": {"The frozen removal energy in r²SCAN on a Γ-centred 3×3 mesh": {"eV": 4.92, "difference_eV": 0.0, "difference_%": 0.0}}, "structure": {"about": "In Å, with atoms counted from 0.", "cell": [[11.772, 0.0, 0.0], [0.0, 11.772, 0.0], [0.0, 0.0, 27.9]], "symbols": ["P", "P", "P", "P", "P", "P", "P", "P", "In", "In", "In", "In", "In", "In", "In", "In", "P", "P", "P", "P", "P", "P", "P", "P", "In", "In", "In", "In", "In", "In", "In", "In", "P", "P", "P", "P", "P", "P", "P", "P", "In", "In", "In", "In", "In", "In", "In", "In", "P", "P", "P", "P", "P", "P", "P", "P", "In", "In", "In", "In", "In", "In", "In", "In", "P", "P", "P", "P", "P", "P", "P", "P", "H", "H", "H", "H", "H", "H", "H", "H"], "positions": [[9.548, 3.659, 3.342], [2.102, 7.97, 2.992], [11.052, 11.055, 3.342], [0.841, 0.858, 2.992], [5.166, 5.169, 3.342], [6.727, 6.744, 2.992], [3.662, 9.545, 3.342], [7.988, 2.084, 2.992], [8.619, 5.86, 4.502], [0.21, 8.854, 4.502], [8.865, 0.208, 4.516], [11.735, 2.735, 4.516], [2.979, 6.094, 4.516], [5.849, 8.621, 4.516], [2.733, 11.746, 4.502], [6.096, 2.969, 4.502], [1.472, 4.414, 5.851], [4.414, 7.357, 6.177], [1.472, 10.3, 6.14], [4.414, 1.472, 5.81], [7.357, 4.414, 6.14], [10.3, 7.357, 5.81], [7.357, 10.3, 5.851], [10.3, 1.472, 6.177], [0.0, 5.886, 7.48], [2.943, 8.829, 7.48], [0.0, 0.0, 7.48], [2.943, 2.943, 7.48], [5.886, 5.886, 7.48], [8.829, 8.829, 7.48], [5.886, 0.0, 7.48], [8.829, 2.943, 7.48], [4.47, 4.342, 8.946], [7.429, 7.301, 8.957], [4.359, 10.372, 8.946], [7.285, 1.527, 8.957], [10.245, 4.486, 8.946], [1.4, 7.412, 8.957], [10.356, 10.228, 8.946], [1.543, 1.416, 8.957], [2.936, 5.866, 10.243], [5.892, 8.847, 10.242], [2.969, 0.004, 10.593], [5.86, 2.938, 10.593], [8.856, 5.89, 10.592], [11.746, 8.824, 10.593], [8.822, 11.753, 10.242], [0.007, 2.962, 10.243], [7.358, 4.414, 12.137], [10.301, 7.357, 12.187], [7.357, 10.3, 11.656], [10.299, 1.472, 11.609], [1.472, 4.414, 11.658], [4.414, 7.357, 11.61], [1.472, 10.299, 12.138], [4.414, 1.471, 12.186], [5.815, 6.139, 13.339], [8.573, 8.897, 13.377], [6.141, 11.703, 13.376], [8.9, 2.689, 13.34], [0.256, 5.818, 13.378], [3.014, 8.573, 13.341], [11.7, 0.254, 13.337], [2.688, 3.01, 13.379], [11.051, 3.653, 14.529], [2.114, 6.735, 14.889], [9.55, 11.061, 14.527], [0.83, 2.09, 14.887], [3.666, 5.173, 14.53], [6.716, 7.977, 14.887], [5.164, 9.539, 14.529], [7.998, 0.85, 14.886], [9.888, 3.954, 2.0], [10.712, 10.761, 2.0], [4.827, 4.875, 2.0], [4.002, 9.84, 2.0], [10.703, 3.967, 15.86], [9.896, 10.745, 15.858], [4.015, 4.857, 15.86], [4.816, 9.854, 15.86]], "held_atoms": [0, 1, 2, 3, 4, 5, 6, 7, 8, 9, 10, 11, 12, 13, 14, 15, 16, 17, 18, 19, 20, 21, 22, 23, 24, 25, 26, 27, 28, 29, 30, 31, 72, 73, 74, 75], "kicked_atoms": [64, 76], "direction_of_the_kick": [0, 0, 1], "moves_of_over_0.2_Å_by_the_end_of_the_trial_at_6.747_eV": {"P 51": [0.08, 0.05, 0.2], "P 52": [-0.06, -0.09, 0.18], "In 62": [0.08, 0.22, 0.36], "In 63": [-0.22, -0.08, 0.35], "P 64": [1.35, -1.28, 4.67], "P 67": [0.39, -0.39, 0.35], "H 76": [1.38, -2.64, 2.44]}}, "run_times": ["r²SCAN relaxation in VASP (80 atoms): 787 s on 32 vCPUs (Intel Xeon).", "single point in VASP (r²SCAN), 6 runs (78 to 80 atoms): 166 to 4,093 s each on 32 vCPUs (AMD EPYC).", "single points of a free atom or molecule in VASP, in several spin states (r²SCAN), 3 runs (2 atoms): 74 to 188 s each on 16 vCPUs (AMD EPYC).", "a leg of a r²SCAN trajectory in VASP, 24 runs (80 atoms): 1,378 to 8,336 s each on 32 vCPUs (AMD EPYC, Intel Xeon).", "single points in VASP (r²SCAN, r²SCAN+rVV10, PBEsol, RPBE), 2 runs (78 to 80 atoms): 325 to 2,933 s each on 32 vCPUs (AMD EPYC, Intel Xeon).", "single points of a free atom or molecule in VASP, in several spin states (r²SCAN, r²SCAN+rVV10, PBEsol, RPBE) (2 atoms): 247 s on 16 vCPUs (AMD EPYC).", "r²SCAN single point in VASP, with Bader's charges by critic2 (80 atoms): 295 s on 32 vCPUs (AMD EPYC).", "single points in VASP (r²SCAN, HSE06), 2 runs (78 to 80 atoms): 3,793 to 9,469 s each on 32 vCPUs (AMD EPYC).", "single points of a free atom or molecule in VASP, in several spin states (r²SCAN, HSE06) (2 atoms): 100 s on 16 vCPUs (AMD EPYC)."]}